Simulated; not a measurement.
{"formula": "MgNiIrIn", "space_group": "F-43m", "property": "Mössbauer parameters", "of": {"nucleus": "193Ir"}, "method": {"name": "r²SCAN", "program": "dft", "known_error": "These runs use the DFT code's usual PAW data, as the ground state did."}, "notes": ["The hyperfine field rests on the calculated magnetic order, leaves out its orbital and dipolar parts, which can be as large, and isn't given as a value. It has hardly been tested at this nucleus, and may be several times off.", "Spin–orbit coupling is left out, which can move the gradients at and beside Ir and In. In our tests it moved some heavy elements' by next to nothing, and Bi's in Bi₂Se₃ by over half.", "The gradients are those of the magnetic state, whose order, uneven filling of the orbitals or slight distortion can give a site a gradient or an asymmetry that the structure's symmetry forbids.", "The remaining notes are on the crystal's structure and ground state.", "r²SCAN can give a metal moments that are too large, or that the real one lacks, and can choose the wrong order."], "caution": "The crystal's structure or ground state is in some doubt; see the notes after the results.", "structure": {"cell": {"a": 6.25}, "sites": [["Mg", "4a", 0, 0, 0], ["Ni", "4c", 0.25, 0.25, 0.25], ["Ir", "4d", 0.75, 0.75, 0.75], ["In", "4b", 0.5, 0.5, 0.5]], "relaxed_in": "r²SCAN", "starting_structure": "a calculated one from the Alexandria database"}, "values": {"sites": {"Ir": {"isomer_shift_mm_per_s": -0.27, "quadrupole_splitting_mm_per_s": -0.16, "Vzz_1e21_V_per_m2": -1.01, "asymmetry": 0, "Vzz_axis": "along ⟨100⟩", "contact_hyperfine_field_T": null}}}, "ground_state": {"method": "r²SCAN", "program": "dft", "energy_above_hull_meV_per_atom": 51, "magnetic_order": "antiferromagnetic", "kind_of_order_is_decided_in_this_method": false}, "notes_on_the_results": {"notes": ["The parameters are for atoms at rest. Velocities are for the γ ray of 73 keV. The splitting has the sign of eQVzz, for the ground level's tabulated quadrupole moment Q of +751 mb (Stone, IAEA, INDC(NDS)-0833, 2021).", "At Ir, a coarser mesh of k-points changes the quadrupole splitting by 0.02 mm/s.", "At Ir the calculation gives a contact hyperfine field of size 24.2 T.", "By Löwdin's projections in the DFT code, Ir's d orbitals hold 8.48 electrons, and dxy + dx²−y² − (dxz + dyz)/2 − dz² is −0.01, with z along the axis of Vzz. These counts move charge from anions to cations, so they compare only between sites with like neighbours, and to about 0.03 electron. A positive imbalance makes Vzz more positive, but uneven p orbitals, which aren't counted, often outweigh it.", "The isomer shift is against Ir metal, from the density at the nucleus by a straight line that is fitted to the measured shifts of 7 sites. So few sites make the known error itself unsure, and five of them are complex ions, which we calculated in salts of our own choice.", "The structure's symmetry would allow no gradient at Ir, but the magnetic order, or a distortion too slight to be shown, breaks that symmetry.", "The remaining notes are on the crystal's structure and ground state.", "The magnetic order is undecided, since the lowest states are too close to rank with confidence.", "In its magnetic order, a distortion strains the crystal by up to 0.6%, which is averaged out in the structure that is given."]}, "run_times": {"this_property": ["r²SCAN single point with electric field gradients, 3 runs (8 atoms, 3,042 k-points, spin-polarised): 58 s to 2.0 min each on 16 vCPUs (Intel Xeon), summing to 4.0 min.", "r²SCAN search for the lowest filling of the orbitals with electric field gradients (8 atoms, 3,042 k-points, spin-polarised): 1.7 min on 16 vCPUs (Intel Xeon).", "r²SCAN single point with electric field gradients on a coarser k-mesh as a check, 3 runs (8 atoms, 1,400 k-points, spin-polarised): 63 s to 1.9 min each on 4 vCPUs (Intel Xeon), summing to 4.3 min.", "r²SCAN search for the lowest filling of the orbitals with electric field gradients on a coarser k-mesh as a check (8 atoms, 1,400 k-points, spin-polarised): 2.3 min on 4 vCPUs (Intel Xeon).", "r²SCAN single point, 2 runs (8 atoms, 1,728 k-points, spin-polarised): 46 to 59 s each on 16 vCPUs (AMD EPYC).", "Together these used 2.4 vCPU-hours."]}}